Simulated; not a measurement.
{"material": "amorphous Ge₄₈Se₂₃Te₂₁S₈", "family": "selector and phase-change alloys", "design": {"base": "Ge", "second": "S", "second_percent": 8, "third": "Te", "third_percent": 21, "fourth": "Se", "fourth_percent": 23}, "nominal_atomic_percent": {"Ge": 48.0, "S": 8.0, "Se": 23.0, "Te": 21.0}, "method": "One cell of this glass, which learned potentials quenched from the melt and DFT then relaxed. One cell's values scatter about the glass's. The melts were cooled under a load, which was chosen to bring six trial glasses near their measured densities. So fast a quench leaves more disorder than a real glass has, and the composition may really crystallise or unmix. VASP then calculated the cells in r²SCAN+rVV10 at one k-point, without spin. A cell counts as relaxed if no force is over 0.15 eV/Å. A learned potential proposes how the ions follow a strain or a field, and directions in which it slides are pinned. That can leave one cell's modulus a fifth too high. The moduli are Voigt's averages, an upper bound. Neighbours are counted within 0.4 Å of the sum of their covalent radii but not across four-membered rings, and their means are over the atoms. The mean bond length averages each kind of bond's median. The formation energy is from the elements' crystals and molecules, whose runs had their own cutoff and k-meshes, with no correction. The electrons' responses are plain r²SCAN's. The spectrum is of independent electrons on a finer mesh, with the empty bands raised by HSE06's shift. Tauc's line is fitted where α is 100,000 to 400,000 per cm. The index is at 1550 nm, from that spectrum alone. The index leaves out the defects' absorption, below the Tauc gap or under 0.25 eV in r²SCAN. A nearly gapless cell's index can be a fifth from the others'.", "check_against_measurements": {"summary": "Against measurements on chalcogenide films and glasses, this method's mean error, and its root-mean-square error in a change, were: density 3% low and 4% (32 cases, and 1 with no value); Young's modulus 14% low and 20% (32 cases); index 7% high and 11% (18 cases); dielectric constant κ 4% high and 24% (8 cases, and 2 with no value); Tauc gap 22% low and 29% (27 cases). Over amorphous materials of all sorts, they were 1% high and 2% for 50 bond lengths, and 1% high and 13% for 53 coordination numbers. Between like materials the Tauc gap did no better than predicting no change. There were too few cases to judge dielectric constant κ. No formation energy or thermal conductivity was compared.", "properties": {"density": {"bar": "met", "least_change_taken_as_resolved": "10%"}, "Young's modulus": {"bar": "missed, with an error in a change of 20%, against a bar of 13% and 44% for predicting no change", "least_change_taken_as_resolved": "22%"}, "refractive index": {"bar": "missed, with an error in a change of 11%, against a bar of 3.5% and 22% for predicting no change", "least_change_taken_as_resolved": "13%"}, "mean bond length": {"bar": "missed, with an error in a change of 2.7% among films, against a bar of 2% and 22% for predicting no change", "least_change_taken_as_resolved": "4%"}, "mean coordination number": {"bar": "missed, with an error in a change of 13% (15% among films), against a bar of 10% and 69% for predicting no change", "least_change_taken_as_resolved": "17%"}}, "failed": {"Tauc gap, between like materials": "an error in a change of 29%, against a bar of 9% and 24% for predicting no change"}}, "atoms_in_the_cell": {"Ge": 48, "S": 8, "Se": 23, "Te": 21}, "density_g_per_cm3": 5.01, "youngs_modulus_gpa": 31.455, "mean_coordination": 2.96, "mean_bond_length_angstrom": 2.555, "formation_energy_ev_per_atom": -0.065, "static_dielectric_constant": 24.964, "refractive_index": 4.087, "tauc_gap_ev": 0.581, "bulk_modulus_gpa": 22.572, "shear_modulus_gpa": 12.406, "electronic_dielectric_constant": 13.623, "hse06_gap_between_levels_at_gamma_ev": 0.815, "failures": [], "structure_from_the_learned_potential": {"cubic_cell_side_angstrom": 13.999, "positions_angstrom": {"Ge": [[13.598, 1.557, 11.864], [11.07, 8.445, 8.322], [6.614, 4.778, 12.912], [6.179, 11.048, 11.281], [5.413, 10.884, 3.478], [3.479, 5.951, 0.89], [9.663, 11.999, 0.863], [3.804, 9.096, 6.097], [3.232, 12.335, 0.117], [9.636, 3.449, 0.471], [13.585, 8.397, 5.242], [0.798, 3.313, 8.956], [7.948, 12.152, 9.822], [6.623, 7.535, 7.84], [0.689, 10.476, 3.236], [3.401, 6.219, 10.259], [10.224, 7.196, 6.201], [2.664, 7.138, 3.306], [1.908, 7.907, 0.129], [10.89, 12.549, 4.033], [7.352, 0.992, 12.98], [5.351, 0.553, 8.54], [4.777, 1.368, 2.567], [11.314, 8.371, 11.776], [6.05, 9.484, 1.36], [12.447, 11.75, 7.467], [11.253, 7.736, 2.546], [2.333, 13.347, 9.674], [9.139, 3.199, 10.791], [4.447, 11.347, 9.46], [3.797, 4.366, 5.706], [13.665, 4.618, 4.652], [13.446, 13.259, 13.325], [9.094, 1.347, 3.346], [9.322, 10.234, 8.725], [4.227, 12.74, 5.594], [7.258, 3.926, 6.838], [0.798, 5.677, 12.697], [11.313, 0.638, 8.513], [4.944, 10.614, 13.418], [6.356, 4.222, 9.116], [1.981, 2.346, 0.219], [13.641, 8.967, 13.813], [1.861, 12.579, 2.196], [11.852, 1.395, 6.091], [9.273, 9.654, 12.49], [9.954, 3.66, 4.015], [6.998, 13.893, 2.941]], "S": [[8.004, 9.145, 7.152], [5.484, 8.905, 4.689], [2.473, 9.248, 2.168], [7.462, 9.105, 11.304], [6.649, 2.989, 10.973], [9.839, 0.35, 5.294], [11.101, 6.998, 10.034], [4.496, 13.61, 10.609]], "Se": [[6.568, 6.07, 5.959], [2.927, 0.057, 3.784], [12.224, 3.098, 3.474], [12.873, 10.483, 1.475], [7.085, 2.93, 0.656], [1.519, 12.183, 12.453], [1.766, 1.842, 10.8], [4.508, 8.557, 8.33], [7.106, 6.357, 9.84], [7.664, 11.856, 4.061], [3.133, 0.336, 7.351], [12.115, 7.089, 13.621], [0.471, 0.399, 1.356], [9.907, 11.923, 12.342], [2.267, 7.317, 5.76], [2.487, 11.02, 6.04], [11.095, 9.009, 4.717], [13.194, 9.83, 11.627], [10.155, 11.629, 6.924], [12.653, 12.909, 9.517], [9.821, 1.641, 12.629], [7.409, 13.032, 0.679], [6.22, 12.195, 7.899]], "Te": [[3.361, 4.566, 12.578], [2.946, 3.816, 2.387], [4.327, 0.691, 13.958], [3.825, 4.039, 8.536], [5.924, 6.805, 1.276], [13.372, 13.085, 5.414], [5.795, 2.328, 5.465], [1.356, 2.913, 5.658], [13.567, 9.457, 7.96], [8.717, 9.133, 1.033], [8.749, 0.614, 9.179], [9.26, 5.396, 12.613], [9.854, 3.697, 6.713], [3.373, 8.873, 12.191], [9.197, 5.85, 2.955], [13.323, 3.586, 13.579], [12.167, 2.753, 9.917], [12.788, 6.031, 6.651], [11.033, 0.369, 1.865], [0.664, 5.926, 10.048], [13.973, 6.442, 2.768]]}}, "structure_relaxed_by_dft": {"cubic_cell_side_angstrom": 13.977, "positions_angstrom": {"Ge": [[13.588, 1.592, 11.873], [11.017, 8.402, 8.276], [6.586, 4.8, 12.79], [6.167, 11.003, 11.15], [5.44, 10.832, 3.391], [3.567, 5.992, 0.891], [9.619, 12.07, 0.844], [3.826, 9.083, 6.041], [3.185, 12.329, 0.075], [9.533, 3.389, 0.54], [13.587, 8.367, 5.288], [0.766, 3.343, 8.933], [8.309, 12.031, 10.335], [6.645, 7.517, 7.816], [0.663, 10.545, 3.257], [3.407, 6.235, 10.284], [10.184, 7.152, 6.083], [2.611, 7.096, 3.293], [1.957, 7.983, 0.186], [10.784, 12.524, 4.126], [7.229, 0.979, 12.908], [5.346, 0.556, 8.514], [4.697, 1.4, 2.51], [11.323, 8.272, 11.72], [6.086, 9.477, 1.288], [12.506, 11.731, 7.445], [11.276, 7.797, 2.561], [2.274, 13.404, 9.684], [9.092, 3.143, 10.762], [4.397, 11.326, 9.372], [3.857, 4.386, 5.562], [13.68, 4.556, 4.619], [13.356, 13.277, 13.245], [9.002, 1.384, 3.403], [9.328, 10.211, 8.778], [4.313, 12.816, 5.748], [7.258, 3.893, 6.826], [0.783, 5.69, 12.755], [11.285, 0.636, 8.563], [4.973, 10.684, 13.348], [6.302, 4.191, 9.062], [1.936, 2.352, 0.305], [13.654, 9.014, 13.768], [1.81, 12.586, 2.141], [11.821, 1.4, 6.138], [9.258, 9.481, 12.469], [9.927, 3.658, 4.107], [6.923, 13.861, 3.035]], "S": [[7.993, 9.177, 7.165], [5.468, 8.823, 4.593], [2.441, 9.263, 2.18], [7.4, 9.021, 11.301], [6.569, 2.946, 10.92], [9.761, 0.374, 5.361], [11.03, 6.91, 9.98], [4.478, 13.565, 10.572]], "Se": [[6.608, 6.052, 5.931], [2.945, 0.025, 3.661], [12.181, 3.024, 3.539], [12.768, 10.396, 1.516], [6.952, 2.978, 0.596], [1.457, 12.179, 12.378], [1.764, 1.895, 10.774], [4.522, 8.536, 8.289], [7.124, 6.306, 9.795], [7.722, 11.769, 4.001], [3.055, 0.434, 7.347], [12.219, 7.05, 13.574], [0.379, 0.438, 1.32], [9.959, 11.81, 12.173], [2.275, 7.277, 5.754], [2.534, 11.018, 5.948], [11.121, 9.039, 4.721], [13.144, 9.808, 11.545], [10.179, 11.666, 7.021], [12.777, 12.963, 9.474], [9.731, 1.605, 12.642], [7.32, 13.051, 0.69], [6.044, 12.161, 7.724]], "Te": [[3.392, 4.568, 12.591], [2.99, 3.91, 2.446], [4.257, 0.741, 13.875], [3.779, 4.11, 8.448], [6.032, 6.799, 1.226], [13.366, 13.102, 5.382], [5.83, 2.317, 5.398], [1.45, 2.865, 5.547], [13.582, 9.415, 7.979], [8.756, 9.142, 1.047], [8.712, 0.403, 9.286], [9.342, 5.282, 12.603], [9.853, 3.697, 6.82], [3.399, 8.892, 12.158], [9.242, 5.865, 3.046], [13.275, 3.634, 13.575], [12.106, 2.779, 9.977], [12.771, 5.973, 6.601], [10.939, 0.324, 1.915], [0.644, 5.927, 10.093], [13.964, 6.341, 2.685]]}}, "run_times": ["melt and quench on a learned NEP in LAMMPS, and an anneal on PET-MAD-S 1.6, 6 runs (100 atoms): 1,401 to 1,432 s each on 4 vCPUs (AMD EPYC).", "r²SCAN+rVV10 relaxation in VASP, 6 runs (100 atoms): 468 to 1,188 s each on 16 vCPUs (AMD EPYC, Intel Xeon).", "r²SCAN response to a field in VASP, 4 runs (100 atoms): 1,997 to 2,566 s each on 16 vCPUs (AMD EPYC).", "r²SCAN+rVV10 force constants in VASP, 4 runs (100 atoms): 430 to 620 s each on 16 vCPUs (AMD EPYC, Intel Xeon).", "r²SCAN+rVV10 elastic constants in VASP, 6 runs (100 atoms): 687 to 1,307 s each on 16 vCPUs (AMD EPYC, Intel Xeon).", "HSE06 levels in VASP, 4 runs (100 atoms): 132 to 246 s each on 16 vCPUs (AMD EPYC, Intel Xeon).", "r²SCAN optical spectrum in VASP, 4 runs (100 atoms): 458 to 880 s each on 16 vCPUs (AMD EPYC)."]}